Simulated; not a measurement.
{"formula": "GeRuTe", "space_group": "P2_1/c", "property": "band gap", "method": {"name": "HSE06, without phonons or spin–orbit coupling, but for the values that name the coupling", "program": "dft", "known_error": "In our tests on 13 compounds of Ru, Rh or Os without moments, to which it gave under 2.3 eV, HSE06's gap was always wider than the measured one, by 0.35 eV on average."}, "notes": ["HSE06's band edges were sought on its k-mesh, at points where the ground state's bands lie at or near their edges, and where its own levels pointed to a narrower gap. So a place that symmetry doesn't fix is usually taken from those bands, and is only rough.", "The change that spin–orbit coupling makes to the gap is from HSE06 made self-consistent with it.", "Coordinates of k are in the reciprocal axes of the conventional cell."], "values": {"band_gap_eV": 0.77, "gap_type": "indirect", "valence_top_at": "near k = (0.33, 0.5, 0.33)", "conduction_bottom_at": "near k = (0.53, 0, −0.27)", "least_direct_gap_eV": 1.0, "least_direct_gap_at": "near k = (0.39, 0, 0.24)", "band_gap_with_spin_orbit_eV": 0.79, "least_direct_gap_with_spin_orbit_eV": 1.01}, "structure": {"cell": {"a": 6.218, "b": 6.501, "c": 6.538, "beta": 118.25}, "sites": [["Ge", "4e", 0.148, 0.1611, 0.2948], ["Ru", "4e", 0.2465, 0.0013, 0.9922], ["Te", "4e", 0.3361, 0.6213, 0.1601]], "relaxed_in": "r²SCAN", "starting_structure": "a calculated one from the Alexandria database"}, "ground_state": {"method": "r²SCAN", "program": "dft", "energy_above_hull_meV_per_atom": 71, "band_gap_eV": 0.39, "band_gap_with_spin_orbit_eV": 0.4, "magnetic_order": "none"}, "run_times": {"this_property": ["HSE06 single point with band energies, 2 runs (12 atoms): 11 s (20 k-points, bands at 3 k-points) and 38 s (72 k-points, bands at 9 k-points) on 16 vCPUs (AMD EPYC).", "HSE06 single point (12 atoms, 72 k-points): 27 s on 16 vCPUs (AMD EPYC).", "HSE06+SOC single point with band energies (12 atoms, 20 k-points, bands at 3 k-points): 79 s on 32 vCPUs (Intel Xeon).", "Together these used 62 vCPU-minutes."]}}